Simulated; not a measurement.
{"formula": "Cs4Ni3O6", "space_group": "P-1", "property": "effective masses", "method": {"name": "r²SCAN+U without spin–orbit coupling or phonons, as the bare bands' conductivity masses, averaged over each edge's carriers at 300 K", "program": "The DFT code and BoltzTraP2 26.3.1"}, "notes": ["A carrier's mass is the harmonic mean over directions.", "The distance to the next band is the least at one k-point, among the states within 0.1 eV of the edge.", "A density-of-states mass is that of one band with both spins which would hold as many carriers.", "The moments are held in their order, which a real crystal may have lost at 300 K. Another order, even of nearly the same energy, can halve or double a heavy mass.", "Values are capped at 50 mₑ. A heavier mass is only rough, and the interpolation's noise can make it far too light.", "These masses can depend strongly on the U, and with the same U two codes differed by a quarter in one of our tests. Real carriers in such a crystal may hop as small polarons, which are left out.", "Coordinates of k are in the reciprocal axes of the conventional cell.", "The remaining notes are on the crystal's structure and ground state.", "In our tests on oxides, the gap in r²SCAN with a U missed measured ones by 0.5 eV on average, and was about as often too wide as too narrow.", "r²SCAN+U can choose the wrong magnetic order, or give one to a crystal that really has none.", "With a U, an order of the d orbitals can distort a crystal far more than it really does."], "caution": "Some of these results are doubtful; see the notes after them.", "values": {"electron_mass_mₑ": 23, "electron_masses_by_direction_mₑ": {"at 13° from [1−11]": 15, "at 20° from [011]": 22, "at 24° from the normal to the bc plane": "over 50"}, "electron_density_of_states_mass_mₑ": 9.8, "effective_density_of_conduction_states_at_300_K_per_cm3": 7.8e+20, "conduction_bottom_at": "near k = (−0.29, 0.38, 0.05)", "distance_to_the_next_conduction_band_of_its_spin_eV": 0.06, "distance_to_the_conduction_bottom_of_the_other_spin_eV": 0.44, "hole_mass_mₑ": 5.3, "hole_masses_by_direction_mₑ": {"at 17° from a": 3.4, "at 16° from the normal to the ab plane": 4.7, "at 8° from the normal to the ac plane": 16}, "hole_density_of_states_mass_mₑ": 4.6, "effective_density_of_valence_states_at_300_K_per_cm3": 2.5e+20, "valence_top_at": "zone-boundary point k = (0, 0, 0.5)", "distance_to_the_next_valence_band_of_its_spin_eV": 0.26, "distance_to_the_valence_top_of_the_other_spin_eV": 0.01}, "structure": {"cell": {"a": 6.01, "b": 6.039, "c": 7.956, "alpha": 88.97, "beta": 89.71, "gamma": 64.97}, "sites": [["Cs", "2i", 0.3181, 0.3176, 0.3763], ["Cs", "2i", 0.3384, 0.3444, 0.888], ["Ni", "1a", 0, 0, 0], ["Ni", "2i", 0.0242, 0.0302, 0.6695], ["O", "2i", 0.1381, 0.7514, 0.1625], ["O", "2i", 0.1849, 0.8094, 0.498], ["O", "2i", 0.2355, 0.8671, 0.8332]], "relaxed_in": "r²SCAN+U (U = 2.4 eV on Ni)", "starting_structure": "a calculated one, made by putting other elements into a structure from the Materials Project or the Crystallography Open Database and relaxing it with the learned potential PET-OMat"}, "ground_state": {"method": "r²SCAN+U", "program": "dft", "energy_above_hull_meV_per_atom": 0, "magnetic_order": "ferromagnetic"}, "notes_on_the_results": {"notes": ["Electrons, whose edge lies at a point near k = (−0.29, 0.38, 0.05): 15.0 mₑ at 13° from [1−11], 22.1 at 20° from [011] and 52 at 24° from the normal to the bc plane, with a harmonic mean of 22.9. Their density-of-states mass, that of one band with both spins which would hold as many carriers as all their valleys do, is 9.85 mₑ. At the edge's own wavevector, the next band of its spin lies 0.11 eV higher. Among the states within 0.1 eV of the edge, that vertical distance falls to about 0.06 eV. The other spin's edge lies about 0.44 eV higher.", "The gap of these bands, 0.81 eV, is well under HSE06's, 2.03, but HSE06 can overstate the gaps of such compounds, so either may be the nearer.", "The remaining notes are on the crystal's structure and ground state.", "The crystal's relaxation moved far from the starting structure.", "The crystal's relaxation began in space group C2/m with 13 atoms in the primitive cell, and didn't keep that symmetry."], "on_the_method": {"known_error": "We have no test on magnets or on bands as narrow as its electrons' and holes', whose masses depend strongly on the functional and the U, and whose real carriers often hop as small polarons."}}, "run_times": {"this_property": ["r²SCAN+U single point with band energies, 4 runs (13 atoms, 144 k-points, spin-polarised): from 47 s (bands at 320 k-points) to 2.0 min (bands at 114 k-points) on 16 vCPUs, summing to 5.5 min.", "BoltzTraP2, band interpolation and Boltzmann transport (13 atoms, 7 bands, 370 irreducible k-points): 5 s on 4 vCPUs (AMD EPYC).", "Together these used 89 vCPU-minutes."]}}